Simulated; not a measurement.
{"material": "amorphous SiO₂/largely crystalline HfO₂ with an oxide layer of 75% Ba and 25% Ti", "family": "dipole layers between amorphous silica and largely crystalline hafnia", "design": {"dopant": "Ba", "codopant": "Ti", "share": 25}, "added_cations_1e14_per_cm2": {"Ba": 5.44, "Ti": 1.81}, "method": "Learned potentials made this structure. NEP89 quenched the two films, and PET-MAD relaxed them, and then, with every mass set to 25 u, melted the middle of the stack at 5000 K, held it at 3200 K for 4.5 ps, cooled it to 1400 K in 9 ps and then to 100 K, and relaxed it. r²SCAN at 500 eV (PAW, Γ point, dipole correction) then relaxed it for up to 12 steps, towards 0.12 eV/Å. Atoms tagged 0 stayed where the potentials put them, and those tagged 2 moved as one body. The undoped stacks' and crystalline oxides' values were calculated beforehand in the DFT code, with the same PAW files. A threshold shift is the vacuum step of a blank, which is the same stack with a layer of HfO₂, less this stack's.", "check_against_measurements": "This method missed its check: for six elements, differences between mean shifts were 0.32 V off, where 0.25 was allowed and predicting no change gives 0.44. That supports a large change's direction, and not its size. The other quantities are unchecked. No measured shift was compared for Ba. Measured with Ti alone, in other stacks: about +0.25 V for 1 nm of its oxide (Maeng et al., Applied Physics Letters 96, 082905, 2010).", "limits": "There is no silicon channel, gate metal or fixed charge, and the layer was put at the interface by hand. The potentials have no explicit long-range electrostatics. PET-MAD's energies favour large dipoles more than r²SCAN's do, so it probably exaggerates differences between layers. The slab's free faces can set its gap. The melt's height is fixed by an assumed volume for each oxide, which the added thickness mostly repeats.", "note": "This is one small glass. Its step scatters from glass to glass by 0.6 to 1.2 V, depending on the layer, so only the mean of many is a prediction. A state's shares are as the DFT code divides it among the atoms, and another division would give other shares.", "zero_of_the_shifts": "The blank only adds HfO₂ to HfO₂, which should shift nothing, yet its vacuum step lies 0.26 ± 0.05 V from that of the stack with no layer, for an unknown cause. So the zero of these shifts is unsure by about that much, and those from the blank were mostly more negative than the measured ones.", "threshold_shift_of_all_cells_V": {"mean": -1.033, "standard_error": 0.081, "cells": 127, "mean_from_the_stack_with_no_layer": -0.768}, "r2SCAN": {"vacuum_step_hafnia_less_silica_eV": 1.045, "slab_gap_eV": 3.201, "highest_filled_state_shares": {"O": 0.96, "Si": 0.0, "Hf": 0.04, "Ti": 0.0, "Ba": 0.0}, "lowest_empty_state_shares": {"O": 0.71, "Si": 0.23, "Hf": 0.0, "Ti": 0.0, "Ba": 0.05}, "threshold_shift_V": -2.538, "largest_force_left_eV_per_angstrom": 0.085, "dopants": {"Ba": {"effective_coordination_number": 5.38, "oxygen_bond_angstrom": 2.69, "share_of_its_oxygens_on_Si": 0.28, "share_of_its_oxygens_on_Hf": 0.64}, "Ti": {"effective_coordination_number": 3.87, "oxygen_bond_angstrom": 1.85, "share_of_its_oxygens_on_Si": 0.33, "share_of_its_oxygens_on_Hf": 0.33}}, "Si_O_Si_bridges": 46, "oxygens_on_one_Si": 4, "O_O_bonds": 0}, "HSE06_on_that_structure": {"vacuum_step_hafnia_less_silica_eV": 1.001, "slab_gap_eV": 4.136}, "structure_from_the_learned_potentials": {"cell_angstrom": [10.5, 10.5, 30.0], "elements": "O Si Si O O Si Si O O Si O O Si O O O O O Si O O O O O O O O O Si O O Si O O O Si Si O O O Si O O O Si O O Si O O Si Si Si O Si O O O O Si O O Si Si Si O Si Si O O O O Hf Hf O Hf Hf O O O Hf Hf O O O O O O O O O O Hf O O O Hf Hf Hf O O O O O O Hf O Hf O O O O O O O O O Hf Hf Hf O O O Hf O O O Hf O O Hf Hf Hf O O Hf O O Hf O O Hf O Hf O O Ti O O O Ba O O Ba Ba O Ba Ba O O Ti Ba", "tags": "100010111110100100110000101010101110111100001000010111000110101000100110121112112212122212122221121221112221121211222221211111121211212222111122111111111111111111", "positions_angstrom": [[10.355, 10.494, 10.35], [2.773, 7.508, 6.326], [5.548, 6.995, 7.13], [3.584, 1.217, 8.071], [2.62, 2.045, 10.312], [3.217, 6.475, 8.836], [10.417, 4.889, 10.791], [2.304, 10.152, 15.074], [4.075, 10.315, 10.383], [4.446, 9.955, 11.935], [8.268, 2.526, 9.449], [2.497, 7.604, 7.926], [2.173, 0.685, 13.86], [8.548, 8.969, 6.168], [0.393, 4.509, 6.905], [10.025, 8.695, 12.275], [6.854, 7.806, 7.642], [10.115, 5.268, 9.268], [3.868, 1.253, 9.649], [4.373, 8.352, 12.184], [9.142, 8.653, 8.738], [6.147, 5.694, 6.368], [2.276, 0.732, 5.939], [8.913, 0.657, 7.705], [1.335, 4.192, 10.969], [10.33, 0.14, 5.561], [0.805, 0.511, 12.858], [8.212, 4.478, 7.612], [10.157, 10.287, 11.968], [4.796, 1.503, 5.789], [9.226, 3.96, 11.431], [2.027, 4.667, 6.858], [3.102, 6.75, 10.447], [8.695, 0.3, 12.448], [5.217, 2.115, 10.023], [0.05, 9.358, 9.159], [5.361, 3.73, 9.781], [3.506, 0.326, 12.931], [6.0, 10.401, 12.281], [1.866, 7.828, 12.415], [6.69, 4.342, 7.069], [7.545, 0.778, 5.445], [4.416, 7.71, 6.174], [2.776, 3.269, 6.449], [7.3, 0.618, 11.65], [5.593, 3.934, 8.211], [2.401, 5.958, 5.89], [9.656, 5.201, 7.72], [9.346, 6.672, 7.109], [7.301, 2.232, 11.904], [8.824, 0.057, 6.173], [2.789, 3.481, 11.062], [0.556, 7.694, 11.514], [0.794, 8.167, 9.994], [1.202, 10.078, 6.266], [2.55, 5.073, 8.347], [4.798, 6.534, 8.49], [10.362, 6.245, 11.669], [3.983, 4.331, 10.318], [6.364, 1.635, 6.202], [6.671, 4.328, 10.551], [6.475, 1.238, 7.784], [7.88, 3.292, 10.824], [3.366, 1.736, 6.556], [7.773, 1.135, 8.767], [0.888, 9.844, 7.857], [3.293, 7.105, 12.048], [8.456, 7.984, 7.434], [6.737, 3.186, 5.957], [9.954, 2.977, 17.229], [7.436, 0.211, 10.075], [1.851, 8.677, 5.673], [4.516, 2.183, 20.294], [4.541, 2.179, 24.129], [1.001, 4.712, 14.408], [8.122, 6.363, 20.57], [2.99, 8.885, 19.368], [2.79, 1.03, 24.554], [4.854, 8.186, 19.793], [9.612, 9.0, 17.345], [2.788, 10.096, 23.026], [6.293, 10.095, 23.024], [1.078, 8.252, 19.277], [4.54, 3.432, 22.548], [2.994, 9.554, 17.539], [6.293, 8.722, 24.494], [9.791, 8.721, 24.506], [8.051, 8.684, 22.543], [6.17, 8.735, 17.211], [2.788, 6.283, 24.555], [8.09, 0.07, 18.911], [4.541, 0.707, 22.739], [9.788, 4.841, 23.03], [8.04, 5.96, 22.735], [6.291, 1.03, 24.552], [2.921, 6.786, 18.939], [9.657, 9.044, 19.355], [4.54, 7.429, 24.126], [4.494, 5.806, 19.874], [1.032, 8.683, 22.543], [8.043, 3.434, 22.546], [9.753, 10.366, 20.943], [6.613, 10.288, 20.97], [4.562, 3.85, 19.187], [1.039, 0.711, 22.737], [2.787, 4.843, 23.033], [4.539, 5.957, 22.74], [1.012, 1.107, 20.484], [6.351, 2.392, 20.875], [6.292, 3.471, 24.501], [2.464, 2.309, 19.947], [8.042, 0.71, 22.734], [4.966, 0.72, 18.888], [7.687, 7.976, 19.291], [1.039, 3.432, 22.55], [2.786, 8.723, 24.494], [6.29, 6.282, 24.553], [8.042, 2.177, 24.128], [6.29, 4.844, 23.03], [9.493, 3.915, 19.037], [4.541, 8.682, 22.543], [2.073, 2.177, 14.485], [6.254, 5.616, 20.902], [8.936, 1.137, 17.307], [8.136, 5.44, 18.737], [9.91, 2.38, 20.354], [9.691, 5.002, 20.862], [8.042, 7.429, 24.126], [9.835, 7.424, 20.603], [9.786, 3.469, 24.504], [8.003, 1.413, 20.57], [1.019, 9.634, 16.731], [1.037, 7.43, 24.127], [2.769, 5.324, 20.929], [9.787, 6.278, 24.555], [9.79, 10.091, 23.028], [9.79, 1.026, 24.555], [1.038, 5.958, 22.739], [6.185, 9.558, 19.225], [7.424, 1.482, 16.149], [2.616, 10.239, 20.83], [1.104, 6.275, 20.13], [2.79, 3.472, 24.505], [1.039, 2.176, 24.132], [0.556, 0.302, 18.662], [5.493, 6.127, 17.996], [2.695, 4.25, 14.073], [3.623, 4.342, 15.614], [0.707, 5.016, 18.681], [7.956, 2.557, 18.763], [9.877, 6.862, 14.915], [3.258, 3.304, 12.555], [7.602, 6.324, 16.136], [5.011, 0.154, 16.052], [3.526, 6.967, 16.184], [1.216, 7.817, 16.023], [2.085, 3.185, 17.458], [9.924, 2.566, 14.359], [10.338, 0.606, 15.904], [3.471, 5.959, 13.153], [7.004, 7.069, 17.596], [6.39, 3.817, 17.179]]}, "structure_after_r2SCAN": {"cell_angstrom": [10.5, 10.5, 30.0], "elements": "O Si Si O O Si Si O O Si O O Si O O O O O Si O O O O O O O O O Si O O Si O O O Si Si O O O Si O O O Si O O Si O O Si Si Si O Si O O O O Si O O Si Si Si O Si Si O O O O Hf Hf O Hf Hf O O O Hf Hf O O O O O O O O O O Hf O O O Hf Hf Hf O O O O O O Hf O Hf O O O O O O O O O Hf Hf Hf O O O Hf O O O Hf O O Hf Hf Hf O O Hf O O Hf O O Hf O Hf O O Ti O O O Ba O O Ba Ba O Ba Ba O O Ti Ba", "tags": "100010111110100100110000101010101110111100001000010111000110101000100110121112112212122212122221121221112221121211222221211111121211212222111122111111111111111111", "positions_angstrom": [[10.304, 10.514, 10.29], [2.773, 7.508, 6.326], [5.548, 6.995, 7.13], [3.584, 1.217, 8.071], [2.599, 2.037, 10.26], [3.217, 6.475, 8.836], [10.429, 4.896, 10.795], [2.222, 10.113, 14.881], [4.085, 10.286, 10.316], [4.439, 9.941, 11.877], [8.263, 2.53, 9.437], [2.497, 7.604, 7.926], [2.121, 0.685, 13.719], [8.548, 8.969, 6.168], [0.393, 4.509, 6.905], [10.024, 8.71, 12.233], [6.854, 7.806, 7.642], [10.115, 5.268, 9.268], [3.866, 1.245, 9.646], [4.4, 8.34, 12.139], [9.142, 8.653, 8.738], [6.147, 5.694, 6.368], [2.276, 0.732, 5.939], [8.913, 0.657, 7.705], [1.331, 4.164, 10.961], [10.33, 0.14, 5.561], [0.8, 0.569, 12.685], [8.212, 4.478, 7.612], [10.127, 10.293, 11.912], [4.796, 1.503, 5.789], [9.21, 3.989, 11.412], [2.027, 4.667, 6.858], [3.093, 6.751, 10.424], [8.672, 0.296, 12.397], [5.207, 2.115, 10.019], [0.05, 9.358, 9.159], [5.349, 3.727, 9.781], [3.485, 0.332, 12.823], [5.979, 10.404, 12.242], [1.907, 7.875, 12.376], [6.69, 4.342, 7.069], [7.545, 0.778, 5.445], [4.416, 7.71, 6.174], [2.776, 3.269, 6.449], [7.278, 0.624, 11.632], [5.593, 3.934, 8.211], [2.401, 5.958, 5.89], [9.656, 5.201, 7.72], [9.346, 6.672, 7.109], [7.288, 2.24, 11.879], [8.824, 0.057, 6.173], [2.79, 3.46, 11.026], [0.579, 7.715, 11.518], [0.805, 8.179, 9.985], [1.202, 10.078, 6.266], [2.55, 5.073, 8.347], [4.798, 6.534, 8.49], [10.408, 6.255, 11.656], [3.958, 4.332, 10.259], [6.364, 1.635, 6.202], [6.659, 4.333, 10.537], [6.475, 1.238, 7.784], [7.873, 3.304, 10.812], [3.366, 1.736, 6.556], [7.773, 1.135, 8.767], [0.888, 9.844, 7.857], [3.304, 7.103, 12.024], [8.456, 7.984, 7.434], [6.737, 3.186, 5.957], [9.715, 2.805, 16.831], [7.411, 0.212, 10.053], [1.851, 8.677, 5.673], [4.25, 1.893, 19.937], [4.247, 1.881, 23.696], [0.981, 4.661, 14.282], [7.84, 6.149, 20.191], [2.722, 8.62, 19.039], [2.496, 0.732, 24.121], [4.601, 7.946, 19.39], [9.38, 8.772, 16.886], [2.494, 9.798, 22.593], [6.0, 9.797, 22.592], [0.798, 8.048, 18.795], [4.247, 3.134, 22.115], [2.793, 9.355, 17.26], [5.999, 8.424, 24.062], [9.497, 8.423, 24.073], [7.758, 8.386, 22.11], [5.869, 8.454, 16.791], [2.495, 5.985, 24.122], [7.813, -0.17, 18.465], [4.247, 0.409, 22.306], [9.494, 4.543, 22.598], [7.746, 5.662, 22.302], [5.998, 0.732, 24.12], [2.64, 6.538, 18.606], [9.374, 8.809, 18.916], [4.246, 7.131, 23.693], [4.206, 5.521, 19.543], [0.739, 8.385, 22.11], [7.749, 3.136, 22.113], [9.459, 10.107, 20.513], [6.309, 10.047, 20.54], [4.269, 3.586, 18.842], [0.746, 0.412, 22.304], [2.493, 4.544, 22.6], [4.245, 5.659, 22.307], [0.713, 0.89, 20.117], [6.088, 2.167, 20.448], [5.998, 3.173, 24.068], [2.191, 2.048, 19.569], [7.749, 0.412, 22.301], [4.764, 0.539, 18.444], [7.409, 7.755, 18.882], [0.746, 3.134, 22.117], [2.492, 8.424, 24.061], [5.997, 5.984, 24.12], [7.749, 1.879, 23.695], [5.997, 4.545, 22.597], [9.192, 3.708, 18.641], [4.248, 8.384, 22.11], [2.034, 2.167, 14.35], [5.99, 5.34, 20.487], [8.719, 0.93, 16.919], [7.844, 5.228, 18.341], [9.625, 2.153, 19.952], [9.386, 4.766, 20.449], [7.748, 7.131, 23.693], [9.567, 7.194, 20.151], [9.492, 3.171, 24.071], [7.722, 1.17, 20.156], [0.833, 9.49, 16.418], [0.743, 7.132, 23.694], [2.446, 5.011, 20.509], [9.494, 5.98, 24.122], [9.497, 9.793, 22.595], [9.496, 0.728, 24.122], [0.744, 5.66, 22.306], [5.91, 9.322, 18.799], [7.264, 1.294, 15.704], [2.334, 10.01, 20.431], [0.823, 6.065, 19.724], [2.496, 3.174, 24.072], [0.746, 1.878, 23.699], [0.24, 0.122, 18.259], [5.199, 5.869, 17.671], [2.656, 4.146, 13.984], [3.584, 4.222, 15.49], [0.371, 4.868, 18.247], [7.707, 2.321, 18.337], [9.661, 6.664, 14.905], [3.35, 3.245, 12.472], [7.27, 6.014, 15.782], [4.858, 0.032, 15.738], [3.405, 6.923, 15.907], [1.096, 7.73, 15.626], [1.895, 3.062, 17.221], [9.813, 2.566, 14.217], [10.178, 0.455, 15.533], [3.468, 5.924, 13.074], [6.699, 6.788, 17.243], [6.061, 3.583, 16.792]]}, "run_times": ["melt and quench of 2 cells with the learned potential PET-MAD, 64 runs (162 atoms): 2,388 to 5,431 s each on 4 vCPUs (AMD EPYC, Intel Xeon).", "r²SCAN relaxation, 127 runs (162 atoms): 102 to 823 s each on 16 vCPUs (AMD EPYC, Intel Xeon).", "HSE06 single point, 4 runs (162 atoms): 502 to 1,070 s each on 16 vCPUs (AMD EPYC, Intel Xeon)."]}